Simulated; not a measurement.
{"formula": "HoVO4", "space_group": "I4_1/amd", "property": "band gap under pressure", "method": {"name": "r²SCAN, from cells of slightly less and more volume with the shape and atoms relaxed, at 0 K", "program": "our DFT code", "known_error": "In our tests of r²SCAN on nine mostly stiff crystals without moments, the gap's dE/d ln V was on average 1.0 eV from the measured one and its dE/dP 7 meV per GPa, though a soft crystal's error per GPa can be many times that; none of those tests used our PAW files with 4f in the core."}, "notes": ["With 4f held in the core, the band edges are those of the other electrons, and the real crystal may have a 4f level between them.", "The remaining notes are on the crystal's structure and ground state.", "Ho is calculated as trivalent, with its 4f electrons held in the core, so their moment and levels are left out. Its PAW file is pslibrary's, regenerated with an added f projector that was set by agreement with VASP.", "The gap in r²SCAN is usually too narrow, but the 4f levels that are left out, above all Pr's and Tb's, can really lie inside a wide gap, and make the real one narrower still."], "caution": "The crystal's structure or ground state is in some doubt; see the notes after the results.", "structure": {"origin_choice": 2, "cell": {"a": 7.09, "c": 6.25}, "sites": [["Ho", "4a", 0, 0.75, 0.125], ["V", "4b", 0, 0.25, 0.375], ["O", "16h", 0, 0.0653, 0.2001]], "relaxed_in": "r²SCAN", "starting_structure": "a measured one from the Crystallography Open Database"}, "values": {"gap_slope_with_pressure_meV_per_GPa": 7.3, "gap_slope_with_log_volume_eV": -1.07, "least_direct_gap_slope_with_log_volume_eV": -1.07, "hydrostatic_bulk_modulus_GPa": 146}, "measured": ["The measured bulk modulus is 143 GPa, at room temperature, by x-ray diffraction under pressure (quoted by Errandonea and Garg, arXiv:1805.12418, 2018).", "A bulk modulus that is fitted to volumes under pressure depends on how fast the fit lets it rise with pressure, and can be off by several per cent. At room temperature it also tends to lie below its value at 0 K.", "Measured: bulk modulus 143 GPa (powder, high-pressure X-ray diffraction in argon)."], "ground_state": {"method": "r²SCAN", "program": "our DFT code", "energy_above_hull_meV_per_atom": 0, "band_gap_eV": 3.33, "magnetic_order_without_4f_moments": "none"}, "notes_on_the_results": {"notes": ["With 2% less and more volume (steps of 0.02 in ln V), and the shape and atoms relaxed, the pressure changes by +3.08 and −2.77 GPa, which is a bulk modulus of 146 GPa. Each 1% of volume changes a by 0.39% and c by 0.22%.", "The r²SCAN gap changes by +22 meV when squeezed and by −20 meV when stretched, so dE/d ln V is −1.07 eV and dE/dP is 7.3 meV per GPa.", "The gap stays direct, so the least direct gap has nearly the same slope.", "The remaining notes are on the crystal's structure and ground state.", "Only estimates put some other structures of this formula higher, so one may still be lower. They rest partly on a stored DFT result in our DFT code's r²SCAN+rVV10, shifted by a fit to the scale of our DFT code's r²SCAN, and partly on structures that a learned potential relaxed, and DFT didn't."]}, "run_times": {"this_property": ["Our DFT code, r²SCAN relaxation in a fixed cell, 5 runs (12 atoms, 256 k-points): from 8 s (2 steps) to 16 s (1 step) on 16 vCPUs (AMD EPYC), summing to 53 s.", "Our DFT code, r²SCAN single point with band energies, 3 runs (12 atoms, 4×4×4 k-mesh, bands at 38 k-points): 7 to 10 s each on 4 vCPUs (AMD EPYC), summing to 24 s.", "Together these used 16 vCPU-minutes."]}}